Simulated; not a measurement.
{"material": "Zn on InGaAs₂(001)", "family": "semiconductors under one contact", "design": {"semiconductor": "InGaAs2", "face": "(001)", "contact": "Zn"}, "name": "Zn on InGaAs₂(001)", "semiconductor": "InGaAs2", "semiconductor_face": "(001)", "contact": "Zn", "contact_structure": "hcp", "contact_space_group": "P6_3/mmc", "spin": "none, so any magnetic order is left out", "terminating_element": null, "segregated_element": null, "method": "Periodic cells of alternating semiconductor and contact, each with two interfaces and its own orientation of the contact, which takes the strain. The learned potential PET-MAD chose each cell's endings and arrangement. Our DFT code then relaxed all but the semiconductor's middle in r²SCAN (PAW, 480 eV). A barrier joins r²SCAN's Fermi level to the bulk's HSE06 band edges through the electrostatic potential in that middle, with spin–orbit coupling in the valence edge. It and the interface energy are means of the cell's two interfaces. The interface energy is against the bulk semiconductor and the strained contact, whose strain energy is the learned potential's, at the chemical potentials given, which are in the middle of any range that is left free, and against the pure element for any added atoms. That with no reservoir has each cell at the potentials that favour it least, of those that the two crystals allow with the difference between the two mixed elements held as given. A relaxation has settled once its forces are under 0.12 eV/Å and the next step promises under 0.03 eV, or once they are under 0.35 eV/Å and two steps have gained under 0.03 eV.", "check_against_measurements": {"summary": "The calculated electron barriers were compared with 84 published values, for cleanly laid metals and a few silicides on 16 semiconductors, and their difference between two semiconductors under one contact was 0.42 eV off (root mean square), or 0.38 eV without two partly finished cases. Diamond, SiC, GaN and ZnO were then set aside, as their barriers had been 0.6 to 1.2 eV off in separate checks of changing the contact, and on the other eleven it was 0.30 eV off, against 0.58 eV for predicting none, with barriers that were 0.16 eV too low on average, and nearly 0.4 eV on ZnS, ZnTe and CdTe. The difference between two contacts on one III–V crystal was worse than predicting none, and so was that between two nitrides or other such compounds on Si or Ge. On Ge, counting a later comparison, six of the seven contacts that were calculated under 0.35 eV measure 0.49 to 0.60. The ordered alloys, InAs, GaSb, AlSb, AlP, BP, BAs, BeTe, CdSe, the polar faces of CdS, compound contacts on any of these but Si and Ge, hole barriers, interface energies and the effect of changing the face are unchecked.", "properties": {"electron barrier": {"bar": "missed, with an error in a change of 0.42 eV, against a bar of 0.40 and 1.50 for predicting no change, once two partly finished cases are counted", "least_change_taken_as_resolved": "0.45 eV"}}, "failed": {"a barrier's change between two contacts on one III–V crystal": "an error in a change of 0.22 eV, against a bar of 0.40 and 0.17 for predicting no change", "a barrier's change between two nitrides or other such compounds on Si or Ge": "an error in a change of 0.36 eV, against a bar of 0.40 and 0.26 for predicting no change"}}, "notes": ["arsenic's chemical potential is against its layers as r²SCAN relaxed them, which lie much further apart than in grey arsenic", "every interface is clean and at 0 K; the search lets the outer 3 to 4 Å of each crystal mix, which for a reactive metal can take up most or all of the contact, as that may be only 11 Å thick", "the search is short and can miss the lowest arrangement, and the barriers have no image lowering or band bending", "the k-mesh is shifted to leave out the zone's centre, so states at a band's very edge aren't sampled; a negative barrier means that the Fermi level lies in the band, and its size is rough", "VASP supplied the band edges' small steps from the k-mesh to the true extrema, and the spin–orbit shift", "the two mixed elements' chemical potentials differ as the energies of formation of InAs and GaAs do, or as nearly as the contact allows", "InGaAs₂ is an ordered crystal, which stands for the alloy with equal parts"], "caution": "Some of these results are doubtful; see the notes after them.", "electron_barrier_eV": 0.01, "hole_barrier_eV": 0.51, "hse06_band_gap_eV": 0.52, "interface_energy_J_per_m2": 0.54, "interface_energy_with_no_reservoir_J_per_m2": 0.72, "values_are": "means over the cells", "cells_without_a_result": 0, "barrier_standard_error_eV": 0.1, "barrier_standard_error_is": "from the 0.14 eV by which such a contact's cells usually scatter", "chemical_potentials_against_the_elements_eV": {"In": -0.36, "Ga": -0.49, "As": -0.36, "Zn": 0.0}, "cells": [{"contact_face": "(0001)", "contact_strains_percent": [-0.0, -3.8], "area_angstrom2": 86.3, "formula": "As45Ga20In20Zn92", "electron_barrier_eV": 0.08, "hole_barrier_eV": 0.44, "interface_energy_J_per_m2": 0.53, "k_mesh": [4, 4, 1], "largest_force_eV_per_angstrom": 0.033, "relaxation_settled": true, "thickest_mixed_layer_angstrom": 0.0, "contact_atoms": 92, "contact_atoms_over_3.6_angstrom_from_the_semiconductors": 70, "structure_from_the_learned_potential": {"lattice_angstrom": [[4.154, 8.308, 0.0], [-8.308, 4.154, 0.0], [-0.736, 5.39, 41.949]], "species": ["Zn", "Zn", "Zn", "Zn", "Zn", "Zn", "Zn", "Zn", "Zn", "Zn", "Zn", "Zn", "Zn", "Zn", "Zn", "Zn", "Zn", "Zn", "Zn", "Zn", "Zn", "Zn", "Zn", "Zn", "Zn", "Zn", "Zn", "Zn", "Zn", "Zn", "Zn", "Zn", "As", "As", "As", "As", "As", "In", "In", "In", "In", "In", "As", "As", "As", "As", "As", "Ga", "Ga", "Ga", "Ga", "Ga", "As", "As", "As", "As", "As", "In", "In", "In", "In", "In", "As", "As", "As", "As", "As", "Ga", "Ga", "Ga", "Ga", "Ga", "As", "As", "As", "As", "As", "In", "In", "In", "In", "In", "As", "As", "As", "As", "As", "Ga", "Ga", "Ga", "Ga", "Ga", "As", "As", "As", "As", "As", "In", "In", "In", "In", "In", "As", "As", "As", "As", "As", "Ga", "Ga", "Ga", "Ga", "Ga", "As", "As", "As", "As", "As", "Zn", "Zn", "Zn", "Zn", "Zn", "Zn", "Zn", "Zn", "Zn", "Zn", "Zn", "Zn", "Zn", "Zn", "Zn", "Zn", "Zn", "Zn", "Zn", "Zn", "Zn", "Zn", "Zn", "Zn", "Zn", "Zn", "Zn", "Zn", "Zn", "Zn", "Zn", "Zn", "Zn", "Zn", "Zn", "Zn", "Zn", "Zn", "Zn", "Zn", "Zn", "Zn", "Zn", "Zn", "Zn", "Zn", "Zn", "Zn", "Zn", "Zn", "Zn", "Zn", "Zn", "Zn", "Zn", "Zn", "Zn", "Zn", "Zn", "Zn"], "cartesian_positions_angstrom": [[-0.018, 5.79, -17.448], [-3.072, 2.569, -17.667], [-4.544, 6.712, -17.614], [2.456, 6.676, -17.49], [-3.402, 11.68, -17.516], [-3.928, 9.196, -17.305], [0.568, 8.359, -17.357], [-6.992, 5.843, -17.364], [-1.967, 7.494, -17.438], [-0.621, 3.316, -17.475], [-1.396, 10.042, -17.393], [-2.522, 4.978, -17.057], [-5.052, 4.223, -17.122], [-1.135, 0.823, -16.859], [1.787, 4.139, -16.756], [-3.401, 7.723, -15.213], [-0.926, 8.623, -15.147], [1.058, 6.899, -15.086], [-5.274, 9.564, -14.879], [-3.97, 5.284, -14.779], [-4.484, 2.796, -14.91], [-1.417, 6.071, -14.796], [-2.832, 10.341, -14.78], [-0.043, 2.021, -14.751], [-2.545, 1.188, -14.629], [-5.879, 6.939, -14.552], [3.604, 7.819, -14.108], [-6.384, 4.467, -14.106], [-2.027, 3.645, -14.101], [0.461, 4.482, -14.047], [0.049, 8.116, -12.846], [-4.148, 8.441, -12.822], [2.284, 8.339, -11.981], [1.904, 4.162, -11.968], [-5.433, 4.145, -11.783], [-2.932, 4.183, -11.803], [-2.047, 8.308, -11.739], [2.082, 6.251, -10.342], [-2.151, 2.091, -10.304], [-6.165, 6.242, -10.299], [-2.178, 6.193, -10.183], [-1.973, 10.426, -10.18], [-0.004, 2.085, -8.762], [0.003, 6.208, -8.714], [-4.152, 10.416, -8.713], [-4.198, 6.277, -8.558], [0.046, 10.35, -8.556], [-4.152, 4.16, -7.24], [-4.151, 8.366, -7.266], [-0.015, 0.022, -7.34], [0.02, 4.141, -7.338], [0.002, 8.259, -7.267], [-6.257, 4.154, -5.928], [2.069, 4.162, -5.925], [2.09, 8.299, -5.926], [-2.046, 4.156, -5.926], [-2.074, 8.308, -5.91], [-2.077, 10.385, -4.323], [-6.231, 6.231, -4.323], [2.077, 6.231, -4.323], [-2.077, 2.077, -4.323], [-2.077, 6.231, -4.323], [-4.154, 2.077, -2.726], [-4.154, 6.231, -2.726], [-4.154, 10.385, -2.726], [0.0, 2.077, -2.726], [0.0, 6.231, -2.726], [-4.154, 4.154, -1.363], [-4.154, 8.308, -1.363], [0.0, 0.0, -1.363], [0.0, 4.154, -1.363], [0.0, 8.308, -1.363], [-6.231, 4.154, 0.0], [2.077, 4.154, 0.0], [2.077, 8.308, 0.0], [-2.077, 4.154, 0.0], [-2.077, 8.308, 0.0], [-2.077, 10.385, 1.597], [-6.231, 6.231, 1.597], [2.077, 6.231, 1.597], [-2.077, 2.077, 1.597], [-2.077, 6.231, 1.597], [-4.154, 2.077, 3.195], [-4.154, 6.231, 3.195], [-4.154, 10.385, 3.195], [0.0, 2.077, 3.195], [0.0, 6.231, 3.195], [-4.154, 4.154, 4.557], [-4.154, 8.308, 4.557], [0.0, 0.0, 4.557], [0.0, 4.154, 4.557], [0.0, 8.308, 4.557], [-6.23, 4.152, 5.924], [2.077, 4.156, 5.933], [2.077, 8.306, 5.927], [-2.078, 4.142, 5.928], [-2.078, 8.295, 5.924], [-2.07, 10.377, 7.505], [-2.089, 6.218, 7.521], [-6.23, 6.228, 7.521], [-2.082, 2.067, 7.53], [2.078, 6.237, 7.53], [-0.011, 6.224, 9.124], [0.003, 2.071, 9.13], [-0.012, 10.372, 9.138], [-4.131, 10.375, 9.125], [-4.16, 6.219, 9.142], [0.038, 4.152, 10.484], [-0.076, 8.291, 10.48], [-8.296, 4.142, 10.468], [-4.174, 4.136, 10.496], [-4.168, 8.304, 10.492], [-2.061, 4.126, 11.841], [2.07, 8.22, 11.868], [2.088, 4.191, 11.878], [-6.23, 4.123, 11.976], [-2.115, 8.325, 11.952], [-2.038, 1.939, 13.118], [-6.374, 6.275, 13.16], [-2.315, 6.232, 13.195], [1.951, 6.242, 13.293], [-2.17, 10.362, 13.368], [-0.279, 8.179, 14.041], [3.934, 8.109, 14.024], [-4.592, 4.714, 14.184], [-2.123, 4.03, 14.476], [1.777, 4.148, 14.756], [-4.088, 7.146, 14.801], [-0.046, 2.322, 14.789], [-4.32, 9.84, 14.881], [-0.189, 5.778, 14.756], [-4.134, 2.247, 14.734], [-2.262, 11.282, 15.96], [-5.971, 5.668, 16.196], [-2.046, 2.131, 16.382], [-0.77, 7.207, 16.892], [1.689, 8.05, 17.097], [-2.686, 8.782, 16.618], [-4.013, 3.964, 16.74], [-0.055, 0.437, 16.61], [-5.205, 8.061, 17.035], [-1.343, 4.678, 16.81], [1.194, 5.55, 17.004], [0.521, 2.876, 17.426], [-3.312, 6.326, 17.386], [-4.538, 10.539, 17.523], [-0.314, 9.744, 17.202], [-6.366, 7.101, 19.677], [-6.857, 4.688, 18.867], [-3.243, 10.607, 19.939], [-3.866, 8.038, 19.306], [-0.007, 4.651, 19.235], [-0.578, 2.223, 19.932], [3.128, 8.063, 19.402], [2.501, 5.507, 19.758], [-1.924, 6.352, 19.736], [-2.513, 3.822, 19.014], [1.145, 9.675, 19.615], [0.573, 7.132, 19.473], [-4.441, 5.447, 19.806], [-4.977, 3.015, 19.359], [-1.381, 8.825, 19.391], [-5.218, 8.028, 21.838], [-5.799, 5.542, 22.138], [-6.358, 3.037, 22.324], [-2.733, 8.809, 21.806], [1.125, 5.53, 22.148], [0.562, 3.031, 22.242], [0.04, 0.51, 21.829], [-4.675, 10.487, 22.337], [-0.804, 7.166, 22.182], [-1.355, 4.614, 21.605], [-1.956, 2.154, 22.414], [1.668, 8.007, 21.83], [-3.241, 6.301, 22.291], [-3.862, 3.843, 21.953], [-0.27, 9.682, 22.035]]}, "structure_relaxed_in_r2scan": {"lattice_angstrom": [[4.154, 8.308, 0.0], [-8.308, 4.154, 0.0], [-0.692, 5.331, 41.811]], "species": ["Zn", "Zn", "Zn", "Zn", "Zn", "Zn", "Zn", "Zn", "Zn", "Zn", "Zn", "Zn", "Zn", "Zn", "Zn", "Zn", "Zn", "Zn", "Zn", "Zn", "Zn", "Zn", "Zn", "Zn", "Zn", "Zn", "Zn", "Zn", "Zn", "Zn", "Zn", "Zn", "As", "As", "As", "As", "As", "In", "In", "In", "In", "In", "As", "As", "As", "As", "As", "Ga", "Ga", "Ga", "Ga", "Ga", "As", "As", "As", "As", "As", "In", "In", "In", "In", "In", "As", "As", "As", "As", "As", "Ga", "Ga", "Ga", "Ga", "Ga", "As", "As", "As", "As", "As", "In", "In", "In", "In", "In", "As", "As", "As", "As", "As", "Ga", "Ga", "Ga", "Ga", "Ga", "As", "As", "As", "As", "As", "In", "In", "In", "In", "In", "As", "As", "As", "As", "As", "Ga", "Ga", "Ga", "Ga", "Ga", "As", "As", "As", "As", "As", "Zn", "Zn", "Zn", "Zn", "Zn", "Zn", "Zn", "Zn", "Zn", "Zn", "Zn", "Zn", "Zn", "Zn", "Zn", "Zn", "Zn", "Zn", "Zn", "Zn", "Zn", "Zn", "Zn", "Zn", "Zn", "Zn", "Zn", "Zn", "Zn", "Zn", "Zn", "Zn", "Zn", "Zn", "Zn", "Zn", "Zn", "Zn", "Zn", "Zn", "Zn", "Zn", "Zn", "Zn", "Zn", "Zn", "Zn", "Zn", "Zn", "Zn", "Zn", "Zn", "Zn", "Zn", "Zn", "Zn", "Zn", "Zn", "Zn", "Zn"], "cartesian_positions_angstrom": [[-0.034, 5.814, -17.468], [-3.075, 2.529, -17.507], [-4.541, 6.694, -17.488], [2.438, 6.671, -17.443], [-3.41, 11.667, -17.52], [-3.947, 9.185, -17.393], [0.546, 8.342, -17.391], [-7.018, 5.85, -17.415], [-1.987, 7.495, -17.428], [-0.623, 3.332, -17.489], [-1.433, 10.039, -17.363], [-2.536, 4.985, -17.189], [-5.07, 4.21, -17.216], [-1.131, 0.823, -16.958], [1.777, 4.156, -16.81], [-3.39, 7.757, -15.154], [-0.938, 8.591, -15.113], [1.044, 6.919, -14.988], [-5.332, 9.529, -14.834], [-3.972, 5.28, -14.904], [-4.518, 2.801, -14.921], [-1.437, 6.026, -14.891], [-2.876, 10.337, -14.785], [-0.069, 1.989, -14.717], [-2.563, 1.193, -14.753], [-5.895, 6.91, -14.659], [3.564, 7.825, -14.103], [-6.371, 4.438, -14.102], [-2.069, 3.655, -14.12], [0.468, 4.462, -14.07], [0.097, 8.252, -12.809], [-4.161, 8.402, -12.798], [2.32, 8.329, -11.925], [1.894, 4.166, -11.954], [-5.432, 4.14, -11.758], [-2.916, 4.153, -11.774], [-2.037, 8.305, -11.73], [2.083, 6.245, -10.322], [-2.137, 2.085, -10.281], [-6.156, 6.242, -10.296], [-2.168, 6.181, -10.189], [-1.973, 10.416, -10.168], [0.012, 2.085, -8.74], [0.004, 6.197, -8.694], [-4.149, 10.414, -8.689], [-4.19, 6.281, -8.553], [0.051, 10.337, -8.542], [-4.148, 4.156, -7.248], [-4.14, 8.366, -7.26], [-0.01, 0.023, -7.329], [0.029, 4.134, -7.322], [0.001, 8.246, -7.262], [-6.251, 4.155, -5.928], [2.08, 4.163, -5.92], [2.09, 8.299, -5.923], [-2.045, 4.155, -5.927], [-2.07, 8.308, -5.905], [-2.077, 10.385, -4.323], [-6.231, 6.231, -4.323], [2.077, 6.231, -4.323], [-2.077, 2.077, -4.323], [-2.077, 6.231, -4.323], [-4.154, 2.077, -2.726], [-4.154, 6.231, -2.726], [-4.154, 10.385, -2.726], [0.0, 2.077, -2.726], [0.0, 6.231, -2.726], [-4.154, 4.154, -1.363], [-4.154, 8.308, -1.363], [0.0, 0.0, -1.363], [0.0, 4.154, -1.363], [0.0, 8.308, -1.363], [-6.231, 4.154, 0.0], [2.077, 4.154, 0.0], [2.077, 8.308, 0.0], [-2.077, 4.154, 0.0], [-2.077, 8.308, 0.0], [-2.077, 10.385, 1.597], [-6.231, 6.231, 1.597], [2.077, 6.231, 1.597], [-2.077, 2.077, 1.597], [-2.077, 6.231, 1.597], [-4.154, 2.077, 3.195], [-4.154, 6.231, 3.195], [-4.154, 10.385, 3.195], [0.0, 2.077, 3.195], [0.0, 6.231, 3.195], [-4.154, 4.154, 4.557], [-4.154, 8.308, 4.557], [0.0, 0.0, 4.557], [0.0, 4.154, 4.557], [0.0, 8.308, 4.557], [-6.229, 4.155, 5.92], [2.077, 4.155, 5.928], [2.074, 8.31, 5.922], [-2.08, 4.146, 5.924], [-2.078, 8.297, 5.922], [-2.078, 10.38, 7.509], [-2.093, 6.219, 7.526], [-6.232, 6.228, 7.527], [-2.096, 2.072, 7.532], [2.074, 6.239, 7.526], [-0.011, 6.228, 9.122], [-0.009, 2.072, 9.118], [-0.022, 10.378, 9.144], [-4.144, 10.376, 9.118], [-4.162, 6.221, 9.144], [0.019, 4.147, 10.48], [-0.106, 8.292, 10.492], [-8.299, 4.148, 10.469], [-4.194, 4.143, 10.517], [-4.186, 8.308, 10.498], [-2.071, 4.15, 11.83], [2.062, 8.235, 11.852], [2.061, 4.194, 11.861], [-6.256, 4.142, 11.968], [-2.135, 8.33, 11.95], [-2.048, 1.968, 13.096], [-6.351, 6.283, 13.192], [-2.292, 6.253, 13.241], [1.934, 6.242, 13.284], [-2.133, 10.39, 13.351], [-0.296, 8.228, 14.151], [3.786, 8.124, 14.075], [-4.534, 4.81, 14.284], [-2.117, 4.051, 14.526], [1.796, 4.181, 14.816], [-4.091, 7.261, 14.799], [-0.089, 2.352, 14.785], [-4.281, 9.84, 14.824], [-0.179, 5.801, 14.812], [-4.1, 2.339, 14.744], [-2.269, 11.284, 15.931], [-5.972, 5.72, 16.196], [-2.061, 2.21, 16.542], [-0.806, 7.247, 17.01], [1.673, 8.088, 17.225], [-2.75, 8.837, 16.736], [-4.085, 3.969, 16.934], [-0.076, 0.517, 16.636], [-5.245, 8.081, 17.162], [-1.354, 4.717, 16.936], [1.16, 5.602, 17.139], [0.54, 2.962, 17.386], [-3.324, 6.361, 17.257], [-4.586, 10.602, 17.419], [-0.354, 9.75, 17.184], [-6.29, 6.99, 19.643], [-6.834, 4.57, 18.835], [-3.209, 10.438, 19.731], [-3.814, 7.893, 19.412], [0.059, 4.537, 19.397], [-0.492, 2.068, 19.786], [3.18, 7.924, 19.554], [2.559, 5.391, 19.612], [-1.87, 6.217, 19.505], [-2.44, 3.686, 19.168], [1.197, 9.557, 19.584], [0.62, 7.044, 19.559], [-4.392, 5.35, 19.613], [-4.95, 2.923, 19.509], [-1.33, 8.715, 19.446], [-5.228, 8.078, 21.925], [-5.802, 5.577, 21.978], [-6.351, 3.083, 22.065], [-2.764, 8.875, 21.893], [1.106, 5.569, 21.992], [0.576, 3.072, 22.018], [0.023, 0.574, 21.926], [-4.693, 10.558, 22.063], [-0.83, 7.223, 21.911], [-1.384, 4.704, 21.712], [-1.964, 2.228, 22.146], [1.652, 8.063, 21.988], [-3.278, 6.366, 22.097], [-3.877, 3.903, 21.9], [-0.266, 9.721, 21.936]]}}, {"contact_face": "(0001)", "contact_strains_percent": [4.0, -2.1], "area_angstrom2": 103.5, "formula": "As55Ga24In24Zn95", "electron_barrier_eV": -0.07, "hole_barrier_eV": 0.59, "interface_energy_J_per_m2": 0.54, "rough_electron_barriers_at_the_semiconductors_upper_and_lower_faces_from_the_field_in_its_middle_eV": [0.12, -0.25], "k_mesh": [4, 2, 1], "largest_force_eV_per_angstrom": 0.062, "relaxation_settled": true, "thickest_mixed_layer_angstrom": 1.7, "contact_atoms": 95, "contact_atoms_over_3.6_angstrom_from_the_semiconductors": 68, "structure_from_the_learned_potential": {"lattice_angstrom": [[4.154, 8.308, 0.0], [-8.308, 8.308, 0.0], [-1.676, 4.332, 39.625]], "species": ["Zn", "Zn", "Zn", "Zn", "Zn", "Zn", "Zn", "Zn", "Zn", "Zn", "Zn", "Zn", "Zn", "Zn", "Zn", "Zn", "Zn", "Zn", "Zn", "Zn", "Zn", "Zn", "Zn", "Zn", "Zn", "Zn", "Zn", "As", "As", "As", "As", "As", "As", "In", "In", "In", "In", "In", "In", "As", "As", "As", "As", "As", "As", "Ga", "Ga", "Ga", "Ga", "Ga", "Ga", "As", "As", "As", "As", "As", "As", "In", "In", "In", "In", "In", "In", "As", "As", "As", "As", "As", "As", "Ga", "Ga", "Ga", "Ga", "Ga", "Ga", "As", "As", "As", "As", "As", "As", "In", "In", "In", "In", "In", "In", "As", "As", "As", "As", "As", "As", "Ga", "Ga", "Ga", "Ga", "Ga", "Ga", "As", "As", "As", "As", "As", "As", "In", "In", "In", "In", "In", "In", "As", "As", "As", "As", "As", "As", "Ga", "Ga", "Ga", "Ga", "Ga", "Ga", "As", "As", "As", "As", "As", "As", "Zn", "Zn", "Zn", "Zn", "Zn", "Zn", "Zn", "Zn", "Zn", "As", "Zn", "Zn", "Zn", "Zn", "Zn", "Zn", "Zn", "Zn", "Zn", "Zn", "Zn", "Zn", "Zn", "Zn", "Zn", "Zn", "Zn", "Zn", "Zn", "Zn", "Zn", "Zn", "Zn", "Zn", "Zn", "Zn", "Zn", "Zn", "Zn", "Zn", "Zn", "Zn", "Zn", "Zn", "Zn", "Zn", "Zn", "Zn", "Zn", "Zn", "Zn", "Zn", "Zn", "Zn", "Zn", "Zn", "Zn", "Zn", "Zn", "Zn", "Zn", "Zn", "Zn", "Zn", "Zn", "Zn", "Zn", "Zn", "Zn"], "cartesian_positions_angstrom": [[-2.039, 14.546, -15.867], [-4.481, 8.255, -15.791], [-3.772, 12.544, -15.734], [-7.118, 8.728, -15.689], [-1.105, 12.07, -15.657], [-4.745, 15.082, -15.582], [-3.481, 5.69, -15.6], [2.587, 9.187, -15.451], [-1.732, 7.721, -15.575], [1.826, 4.708, -15.45], [-0.808, 5.232, -15.398], [-0.082, 9.685, -15.495], [-2.515, 3.252, -15.486], [0.935, 7.184, -15.512], [0.158, 2.741, -15.34], [-2.749, 10.13, -15.428], [-5.455, 10.605, -15.096], [-3.214, 14.156, -13.661], [-4.962, 6.686, -13.688], [-2.421, 6.31, -13.388], [2.57, 6.137, -13.331], [4.069, 8.414, -13.332], [-4.026, 4.095, -13.341], [-0.102, 8.326, -13.303], [0.088, 4.087, -13.164], [-4.152, 9.17, -13.2], [-4.162, 11.744, -13.116], [-1.988, 12.478, -12.031], [-6.273, 8.266, -12.052], [1.976, 8.318, -11.982], [-2.008, 4.148, -11.91], [-2.132, 8.367, -11.925], [-6.198, 12.449, -11.818], [2.079, 10.366, -10.254], [-2.077, 14.536, -10.296], [-2.048, 10.463, -10.25], [-6.22, 10.285, -10.248], [-2.098, 6.248, -10.224], [2.074, 6.281, -10.196], [-4.137, 10.384, -8.675], [-4.179, 6.239, -8.666], [0.016, 10.396, -8.654], [0.004, 2.06, -8.67], [-4.131, 14.551, -8.667], [-0.016, 6.248, -8.65], [-0.0, 12.477, -7.281], [-4.144, 8.311, -7.286], [-4.159, 12.47, -7.294], [0.013, -0.003, -7.277], [0.0, 4.156, -7.293], [0.002, 8.315, -7.272], [-2.08, 12.462, -5.929], [-6.219, 8.312, -5.925], [2.076, 4.154, -5.933], [2.086, 8.308, -5.926], [-2.075, 4.154, -5.929], [-2.073, 8.31, -5.923], [-2.077, 10.385, -4.323], [-2.077, 14.54, -4.323], [-6.231, 10.385, -4.323], [2.077, 6.231, -4.323], [2.077, 10.385, -4.323], [-2.077, 6.231, -4.323], [0.0, 10.385, -2.726], [-4.154, 6.231, -2.726], [-4.154, 10.385, -2.726], [-4.154, 14.54, -2.726], [0.0, 2.077, -2.726], [0.0, 6.231, -2.726], [0.0, 12.462, -1.363], [-4.154, 8.308, -1.363], [-4.154, 12.462, -1.363], [0.0, 0.0, -1.363], [0.0, 4.154, -1.363], [0.0, 8.308, -1.363], [-2.077, 12.462, 0.0], [-6.231, 8.308, 0.0], [2.077, 4.154, 0.0], [2.077, 8.308, 0.0], [-2.077, 4.154, 0.0], [-2.077, 8.308, 0.0], [-2.077, 10.385, 1.597], [-2.077, 14.54, 1.597], [-6.231, 10.385, 1.597], [2.077, 6.231, 1.597], [2.077, 10.385, 1.597], [-2.077, 6.231, 1.597], [0.0, 10.385, 3.195], [-4.154, 6.231, 3.195], [-4.154, 10.385, 3.195], [-4.154, 14.54, 3.195], [0.0, 2.077, 3.195], [0.0, 6.231, 3.195], [0.0, 12.462, 4.557], [-4.154, 8.308, 4.557], [-4.154, 12.462, 4.557], [0.0, 0.0, 4.557], [0.0, 4.154, 4.557], [0.0, 8.308, 4.557], [-2.07, 12.454, 5.927], [-6.226, 8.308, 5.928], [2.076, 4.138, 5.922], [2.07, 8.315, 5.922], [-2.08, 4.14, 5.928], [-2.074, 8.31, 5.926], [2.06, 6.227, 7.492], [-2.088, 6.226, 7.509], [-6.216, 6.224, 7.516], [2.06, 10.377, 7.54], [-2.056, 10.382, 7.534], [-6.234, 10.379, 7.536], [-4.168, 14.56, 9.073], [-0.008, 6.228, 9.107], [-4.138, 10.371, 9.124], [-0.014, 2.07, 9.135], [-4.145, 6.204, 9.137], [0.002, 10.353, 9.191], [-4.155, 12.491, 10.408], [-0.069, 4.169, 10.46], [4.159, 8.288, 10.482], [-4.123, 8.286, 10.491], [-4.151, 4.141, 10.531], [-0.041, 8.244, 10.537], [2.052, 4.184, 11.772], [-6.221, 8.244, 11.837], [-2.144, 12.561, 11.883], [2.096, 8.304, 11.925], [-2.095, 8.198, 11.946], [-2.05, 4.148, 11.976], [-1.894, 10.381, 12.853], [-6.279, 10.368, 12.941], [2.334, 6.196, 13.116], [2.066, 10.376, 13.294], [-6.008, 6.245, 13.314], [-2.396, 6.216, 13.37], [-0.688, 4.432, 14.344], [3.144, 8.286, 14.491], [-6.103, 12.417, 14.615], [-0.105, 10.795, 14.648], [-3.437, 12.008, 14.357], [-6.746, 8.162, 14.855], [-4.324, 4.987, 14.897], [-4.141, 7.524, 14.939], [-4.144, 14.333, 14.98], [0.241, 2.172, 14.906], [-4.996, 10.057, 15.116], [-2.506, 9.683, 15.21], [-1.934, 5.895, 16.012], [1.647, 9.643, 16.202], [0.712, 5.284, 16.434], [2.401, 7.231, 16.817], [-2.152, 12.64, 16.725], [-6.512, 11.137, 17.122], [-3.33, 3.794, 17.085], [-4.852, 13.09, 17.176], [-0.883, 3.266, 17.043], [-5.45, 8.58, 17.202], [-0.135, 7.556, 17.159], [-2.667, 8.061, 17.191], [-0.88, 10.031, 17.126], [0.089, 0.836, 17.148], [-3.118, 15.022, 17.288], [-4.46, 6.1, 17.299], [-3.684, 10.62, 17.363], [-6.21, 12.538, 19.355], [0.351, 2.325, 19.418], [-5.209, 10.091, 19.498], [-2.437, 9.604, 19.576], [2.793, 8.641, 19.272], [-6.956, 8.159, 19.438], [-4.147, 7.647, 19.422], [-1.492, 7.141, 19.516], [-4.542, 14.511, 19.538], [-1.782, 14.023, 19.431], [-3.209, 5.198, 19.531], [-0.586, 4.79, 19.104], [-3.474, 12.08, 19.438], [-0.8, 11.601, 19.162], [-2.269, 2.774, 19.377], [0.209, 9.123, 19.374], [1.165, 6.664, 19.321], [0.836, 5.22, 21.528], [-0.879, 3.289, 21.693], [-6.406, 11.08, 21.648], [-3.695, 10.574, 21.792], [1.594, 9.595, 21.683], [0.129, 0.779, 21.609], [-5.426, 8.608, 21.674], [-2.757, 8.128, 21.826], [2.563, 7.104, 21.772], [-2.962, 14.952, 21.738], [-4.479, 6.184, 21.809], [-1.805, 5.725, 21.777], [-4.665, 13.018, 21.712], [-1.97, 12.508, 21.616], [-3.524, 3.741, 21.762], [-1.044, 10.071, 21.856], [-0.071, 7.632, 21.882]]}, "structure_relaxed_in_r2scan": {"lattice_angstrom": [[4.154, 8.308, 0.0], [-8.308, 8.308, 0.0], [-1.68, 4.345, 39.516]], "species": ["Zn", "Zn", "Zn", "Zn", "Zn", "Zn", "Zn", "Zn", "Zn", "Zn", "Zn", "Zn", "Zn", "Zn", "Zn", "Zn", "Zn", "Zn", "Zn", "Zn", "Zn", "Zn", "Zn", "Zn", "Zn", "Zn", "Zn", "As", "As", "As", "As", "As", "As", "In", "In", "In", "In", "In", "In", "As", "As", "As", "As", "As", "As", "Ga", "Ga", "Ga", "Ga", "Ga", "Ga", "As", "As", "As", "As", "As", "As", "In", "In", "In", "In", "In", "In", "As", "As", "As", "As", "As", "As", "Ga", "Ga", "Ga", "Ga", "Ga", "Ga", "As", "As", "As", "As", "As", "As", "In", "In", "In", "In", "In", "In", "As", "As", "As", "As", "As", "As", "Ga", "Ga", "Ga", "Ga", "Ga", "Ga", "As", "As", "As", "As", "As", "As", "In", "In", "In", "In", "In", "In", "As", "As", "As", "As", "As", "As", "Ga", "Ga", "Ga", "Ga", "Ga", "Ga", "As", "As", "As", "As", "As", "As", "Zn", "Zn", "Zn", "Zn", "Zn", "Zn", "Zn", "Zn", "Zn", "As", "Zn", "Zn", "Zn", "Zn", "Zn", "Zn", "Zn", "Zn", "Zn", "Zn", "Zn", "Zn", "Zn", "Zn", "Zn", "Zn", "Zn", "Zn", "Zn", "Zn", "Zn", "Zn", "Zn", "Zn", "Zn", "Zn", "Zn", "Zn", "Zn", "Zn", "Zn", "Zn", "Zn", "Zn", "Zn", "Zn", "Zn", "Zn", "Zn", "Zn", "Zn", "Zn", "Zn", "Zn", "Zn", "Zn", "Zn", "Zn", "Zn", "Zn", "Zn", "Zn", "Zn", "Zn", "Zn", "Zn", "Zn", "Zn", "Zn"], "cartesian_positions_angstrom": [[-2.023, 14.552, -15.765], [-4.476, 8.246, -15.715], [-3.751, 12.558, -15.666], [-7.147, 8.759, -15.64], [-1.09, 12.03, -15.663], [-4.72, 15.085, -15.599], [-3.51, 5.683, -15.619], [2.614, 9.197, -15.478], [-1.741, 7.721, -15.636], [1.847, 4.724, -15.554], [-0.812, 5.265, -15.454], [-0.077, 9.669, -15.47], [-2.516, 3.257, -15.46], [0.956, 7.197, -15.511], [0.165, 2.781, -15.406], [-2.754, 10.139, -15.365], [-5.437, 10.616, -15.132], [-3.168, 14.19, -13.581], [-4.883, 6.673, -13.621], [-2.3, 6.253, -13.448], [2.623, 6.065, -13.385], [4.048, 8.309, -13.301], [-4.025, 4.177, -13.319], [-0.099, 8.318, -13.27], [-0.004, 4.178, -13.216], [-4.164, 9.207, -13.165], [-4.175, 11.712, -13.074], [-1.988, 12.442, -12.017], [-6.275, 8.279, -12.034], [1.971, 8.316, -11.96], [-2.041, 4.099, -11.877], [-2.151, 8.346, -11.942], [-6.268, 12.455, -11.87], [2.072, 10.331, -10.229], [-2.076, 14.524, -10.311], [-2.038, 10.422, -10.248], [-6.231, 10.295, -10.259], [-2.101, 6.234, -10.251], [2.046, 6.258, -10.227], [-4.142, 10.389, -8.67], [-4.18, 6.236, -8.662], [0.01, 10.387, -8.621], [0.005, 2.063, -8.648], [-4.146, 14.544, -8.68], [-0.028, 6.243, -8.641], [-0.005, 12.479, -7.278], [-4.155, 8.31, -7.296], [-4.161, 12.472, -7.302], [0.011, -0.013, -7.284], [-0.003, 4.157, -7.289], [-0.007, 8.305, -7.264], [-2.088, 12.464, -5.928], [-6.224, 8.309, -5.924], [2.076, 4.155, -5.931], [2.084, 8.305, -5.925], [-2.078, 4.155, -5.926], [-2.086, 8.309, -5.92], [-2.077, 10.385, -4.323], [-2.077, 14.54, -4.323], [-6.231, 10.385, -4.323], [2.077, 6.231, -4.323], [2.077, 10.385, -4.323], [-2.077, 6.231, -4.323], [0.0, 10.385, -2.726], [-4.154, 6.231, -2.726], [-4.154, 10.385, -2.726], [-4.154, 14.54, -2.726], [0.0, 2.077, -2.726], [0.0, 6.231, -2.726], [0.0, 12.462, -1.363], [-4.154, 8.308, -1.363], [-4.154, 12.462, -1.363], [0.0, 0.0, -1.363], [0.0, 4.154, -1.363], [0.0, 8.308, -1.363], [-2.077, 12.462, 0.0], [-6.231, 8.308, 0.0], [2.077, 4.154, 0.0], [2.077, 8.308, 0.0], [-2.077, 4.154, 0.0], [-2.077, 8.308, 0.0], [-2.077, 10.385, 1.597], [-2.077, 14.54, 1.597], [-6.231, 10.385, 1.597], [2.077, 6.231, 1.597], [2.077, 10.385, 1.597], [-2.077, 6.231, 1.597], [0.0, 10.385, 3.195], [-4.154, 6.231, 3.195], [-4.154, 10.385, 3.195], [-4.154, 14.54, 3.195], [0.0, 2.077, 3.195], [0.0, 6.231, 3.195], [0.0, 12.462, 4.557], [-4.154, 8.308, 4.557], [-4.154, 12.462, 4.557], [0.0, 0.0, 4.557], [0.0, 4.154, 4.557], [0.0, 8.308, 4.557], [-2.074, 12.458, 5.919], [-6.23, 8.316, 5.919], [2.074, 4.14, 5.917], [2.069, 8.313, 5.912], [-2.08, 4.144, 5.92], [-2.076, 8.314, 5.91], [2.046, 6.228, 7.498], [-2.085, 6.234, 7.505], [-6.221, 6.235, 7.515], [2.052, 10.375, 7.539], [-2.065, 10.381, 7.53], [-6.237, 10.381, 7.546], [-4.177, 14.568, 9.061], [-0.019, 6.24, 9.113], [-4.139, 10.366, 9.122], [-0.025, 2.076, 9.127], [-4.143, 6.212, 9.112], [-0.011, 10.36, 9.169], [-4.145, 12.496, 10.4], [-0.095, 4.169, 10.468], [4.142, 8.295, 10.479], [-4.121, 8.276, 10.492], [-4.152, 4.151, 10.509], [-0.072, 8.273, 10.543], [2.052, 4.182, 11.715], [-6.232, 8.224, 11.807], [-2.123, 12.569, 11.833], [2.074, 8.334, 11.907], [-2.11, 8.209, 11.965], [-2.093, 4.168, 11.953], [-1.979, 10.43, 12.868], [-6.301, 10.369, 12.88], [2.235, 6.212, 13.072], [2.073, 10.433, 13.293], [-6.159, 6.204, 13.316], [-2.252, 6.188, 13.398], [-0.48, 4.587, 14.537], [3.063, 8.353, 14.486], [-6.111, 12.461, 14.585], [-0.12, 10.803, 14.615], [-3.416, 12.036, 14.805], [-6.786, 8.158, 14.795], [-4.414, 4.963, 14.876], [-4.186, 7.494, 14.933], [-4.255, 14.388, 14.906], [0.276, 2.215, 14.907], [-5.065, 10.058, 15.072], [-2.533, 9.597, 15.158], [-1.96, 5.966, 16.005], [1.601, 9.662, 16.286], [0.79, 5.248, 16.904], [2.431, 7.26, 16.843], [-2.063, 12.575, 17.06], [-6.447, 11.114, 17.18], [-3.368, 3.797, 17.088], [-4.806, 13.104, 17.146], [-0.888, 3.29, 17.088], [-5.459, 8.571, 17.16], [-0.127, 7.612, 17.085], [-2.668, 8.096, 17.197], [-0.928, 10.089, 17.133], [0.119, 0.835, 17.147], [-3.069, 15.002, 17.219], [-4.438, 6.131, 17.28], [-3.697, 10.6, 17.314], [-6.203, 12.554, 19.357], [0.392, 2.298, 19.418], [-5.217, 10.09, 19.457], [-2.475, 9.586, 19.508], [2.843, 8.622, 19.308], [-6.933, 8.147, 19.39], [-4.169, 7.635, 19.417], [-1.509, 7.129, 19.419], [-4.518, 14.514, 19.484], [-1.779, 14.002, 19.411], [-3.205, 5.192, 19.479], [-0.568, 4.735, 19.275], [-3.5, 12.069, 19.414], [-0.767, 11.55, 19.325], [-2.252, 2.754, 19.36], [0.217, 9.106, 19.304], [1.165, 6.683, 19.345], [0.889, 5.239, 21.6], [-0.835, 3.286, 21.659], [-6.407, 11.078, 21.635], [-3.717, 10.572, 21.701], [1.623, 9.608, 21.626], [0.166, 0.787, 21.581], [-5.425, 8.603, 21.61], [-2.756, 8.142, 21.742], [2.587, 7.138, 21.73], [-2.965, 14.947, 21.644], [-4.463, 6.182, 21.754], [-1.784, 5.731, 21.672], [-4.69, 13.026, 21.65], [-1.989, 12.529, 21.621], [-3.501, 3.748, 21.677], [-1.048, 10.092, 21.717], [-0.076, 7.659, 21.684]]}}], "notes_on_the_results": {"notes": ["in cells 1 and 2 the two interfaces together are rich in the semiconductor's anions, as the search could choose among a face's endings and add atoms; a real contact with fewer to draw on could have another barrier", "at electron barriers under 0.17 eV the Fermi level is inside r²SCAN's own conduction band, whose electrons may hold the barrier up", "in 1 of its 2 cells the two crystals have mixed, so the interface isn't abrupt: the barrier there is that of the mixed layer found, and not of the contact's own crystal and face, and the interface energy includes the heat of that reaction, as far as this thin cell and short search let it go", "the search could add or remove atoms at the chemical potentials given, as if from a reservoir, and the interface energy includes what that gained; had the two crystals been their only source, with pure elements left over or the alloy's proportions shifted, the same cells would give 0.72 J/m², or less if those elements reacted in turn", "the learned potential has this contact's own cell up to 12% from r²SCAN's, so its choice of cells, and the strain energy that the interface energy rests on, are less sure", "along (001) this ordered alloy is a stack of pure planes, and the search tried only three of each face's four endings, so which parent compound's layer meets the contact, and a surplus of up to a plane, may come from that limit or from only a slight preference", "the calculated gap is 0.2 to 0.4 eV narrower than the measured one"]}, "run_times": ["structure search with the learned potential PET-MAD, 4 runs (177 to 198 atoms): 911 to 1,609 s each on 16 vCPUs (AMD EPYC, Intel Xeon).", "r²SCAN relaxation in our DFT code (177 atoms): 985 s on 16 vCPUs (Intel Xeon).", "r²SCAN single point in our DFT code (177 atoms): 725 s on 60 vCPUs (AMD EPYC).", "r²SCAN relaxation in our DFT code (198 atoms): 488 s on 60 vCPUs (Intel Xeon).", "r²SCAN single point in our DFT code (198 atoms): 253 s on 60 vCPUs (Intel Xeon)."]}